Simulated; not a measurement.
{"formula": "Ba2InSn", "space_group": "P2_1/m", "property": "surface energy and band edges", "of": {"face": "(0 0 1)", "termination": "Ba, with Sn at 1.42 Å beneath it as cut"}, "method": {"name": "r²SCAN on a slab, with HSE06 for the band edges that are marked so", "program": "dft", "known_error": "Magnets with a gap are untested, and on ten faces of other crystals ionisation energies were on average 0.8 eV too low in r²SCAN and 0.4 eV off in HSE06, and up to 1.7 and 1.1 too low."}, "notes": ["The slab was started in the crystal's magnetic order, and no other was tried at the face.", "The cut breaks 11.9 Ba–Sn (3.65 Å) bonds per nm², besides 11.9 Ba–Ba (4.35 to 4.56 Å) and 5.9 Ba–In (3.77 Å) contacts, for the two new faces together.", "The slab's atoms weren't shaken in DFT, so any distortion that orders the orbitals at the face may have been missed. In our tests with a U on six faces whose ions have a choice of orbitals, shaking lowered two surface energies, by 12 and 23%.", "The slab is bare and stoichiometric. A learned potential (PET-OMat) chose its cut and starting positions, from which r²SCAN relaxed it, with its middle held. A reconstruction may have been missed.", "The values leave out spin–orbit coupling.", "The remaining notes are on the crystal's structure and ground state.", "r²SCAN can choose the wrong magnetic order, or give one to a crystal that really has none."], "caution": "The crystal's structure or ground state is in some doubt; see the notes after the results.", "structure": {"cell": {"a": 7.024, "b": 4.8, "c": 10.197, "beta": 107.7}, "sites": [["Ba", "2e", 0.2026, 0.25, 0.43], ["Ba", "2e", 0.7104, 0.25, 0.9314], ["In", "2e", 0.6434, 0.25, 0.2849], ["Sn", "2e", 0.1462, 0.25, 0.7853]], "relaxed_in": "r²SCAN", "starting_structure": "a calculated one from the Alexandria database", "slab": {"atoms": 24, "thickness_A": 29.1, "surface_cell": {"a": 4.8, "b": 7.02, "gamma": 90.0}}}, "values": {"surface_energy_J_per_m2": 0.64, "ionisation_energy_eV": 1.91, "electron_affinity_eV": 1.7, "ionisation_energy_hse06_eV": 1.85, "electron_affinity_hse06_eV": 1.58, "gap_at_face_eV": 0.21, "tensile_surface_stress_averaged_over_directions_N_per_m": 0.3, "outer_atoms_move_out_from_slab_middle_A": {"Ba": -0.28}}, "ground_state": {"method": "r²SCAN", "program": "dft", "energy_above_hull_meV_per_atom": 17, "magnetic_order": "antiferromagnetic"}, "notes_on_the_results": {"notes": ["Another cut of this face gives 0.58 J/m².", "The remaining notes are on the crystal's structure and ground state.", "In r²SCAN, a gap as narrow as this crystal's is often half the real one, or less."]}, "run_times": {"this_property": ["The learned potential PET-OMat, first guess at the structure, which DFT may not use (8 atoms): 9 s on 4 vCPUs (Intel Xeon).", "The learned potential PET-OMat, screening and relaxations of candidate slabs, 3 runs (at most 96 atoms): from 32 s (1 face) to 2.1 min (14 faces) on 16 vCPUs (AMD EPYC), summing to 3.4 min.", "r²SCAN relaxation in a fixed cell, 10 runs (spin-polarised, cell with vacuum): from 25 s (16 atoms, 15 k-points, 4 steps) to 1.7 min (24 atoms, 15 k-points, 4 steps) on 16 vCPUs, summing to 9.2 min.", "r²SCAN single point, 12 runs (spin-polarised): from 14 s (8 atoms, 108 k-points) to 86 s (16 atoms, 24 k-points, cell with vacuum) on 16 vCPUs, summing to 9.0 min.", "r²SCAN single point, 6 runs (spin-polarised): from 76 s (8 atoms, 96 k-points) to 2.2 min (16 atoms, 12 k-points, cell with vacuum) on 4 vCPUs (Intel Xeon), summing to 9.8 min.", "r²SCAN single point with band energies, 4 runs (24 atoms, spin-polarised, cell with vacuum): from 82 s to 1.9 min (both of those: 18 k-points, bands at 18 k-points) on 16 vCPUs (AMD EPYC), summing to 6.3 min.", "r²SCAN single point with band energies, 2 runs (8 atoms, bands at 1 k-point, spin-polarised): 42 s (30 k-points) and 68 s (60 k-points) on 4 vCPUs (Intel Xeon).", "HSE06 single point with band energies, 3 runs (8 atoms, 30 k-points, spin-polarised): from 34 s (bands at 6 k-points) to 71 s (bands at 14 k-points) on 16 vCPUs, summing to 2.5 min.", "HSE06 single point, 5 runs (16 atoms, spin-polarised, cell with vacuum): from 98 s to 2.2 min (both of those: 12 k-points) on 16 vCPUs, summing to 9.2 min.", "Together these used 11 vCPU-hours.", "These runs were for 5 cuts of its faces together."]}}